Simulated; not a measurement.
{"formula": "NH4LiPO3F", "space_group": "P2_1/c", "property": "band gap", "method": {"name": "HSE06, without phonons or spin–orbit coupling, but for the values that name the coupling", "program": "dft"}, "structure": {"cell": {"a": 5.47, "b": 4.935, "c": 14.084, "beta": 91.36}, "sites": [["Li", "4e", 0.1835, 0.0601, 0.2459], ["P", "4e", 0.297, 0.5653, 0.1429], ["O", "4e", 0.1269, 0.0714, 0.7106], ["O", "4e", 0.2409, 0.6365, 0.6257], ["O", "4e", 0.4335, 0.012, 0.3397], ["N", "4e", 0.24, 0.5439, 0.4225], ["H", "4e", 0.0602, -0.0053, 0.9029], ["H", "4e", 0.2548, -0.0601, 0.9955], ["H", "4e", 0.3025, 0.7209, 0.3912], ["H", "4e", 0.3407, 0.1172, 0.8991], ["F", "4e", 0.2396, 0.0733, 0.5424]], "relaxed_in": "r²SCAN+rVV10", "starting_structure": "a measured one from the Crystallography Open Database"}, "values": {"band_gap_eV": 7.4, "gap_type": "direct", "valence_top_at": "Γ", "conduction_bottom_at": "Γ", "least_direct_gap_eV": 7.4, "band_gap_with_spin_orbit_eV": 7.4}, "ground_state": {"method": "r²SCAN+rVV10", "program": "dft", "energy_above_hull_meV_per_atom": 0, "band_gap_eV": 6.11, "magnetic_order": "none"}, "notes_on_the_results": {"notes": ["Spin–orbit coupling doesn't change the gap in r²SCAN on this structure, and so is taken not to change HSE06's."], "on_the_method": {"known_error": "In our tests on 19 crystals other than halides to which it gave over 6 eV, HSE06 missed the measured gap, mostly an edge of absorption, by 0.65 eV on average, and was usually too narrow."}}, "run_times": {"this_property": ["HSE06 single point with band energies (44 atoms, 18 k-points, bands at 6 k-points): 24 s on 16 vCPUs (AMD EPYC).", "r²SCAN single point, 2 runs (44 atoms): 7 s (32 k-points) and 11 s (100 k-points) on 16 vCPUs (AMD EPYC).", "r²SCAN single point with band energies, 2 runs (44 atoms, 32 k-points): 7 s (bands at 5 k-points) and 13 s (bands at 70 k-points) on 16 vCPUs (AMD EPYC).", "r²SCAN+SOC single point with band energies (44 atoms, 32 k-points, with a search for the band edges over many further k-points): 22 s on 16 vCPUs (AMD EPYC).", "Together these used 22 vCPU-minutes.", "Of these, the runs added for a study of the band edges with spin–orbit coupling (methods run: r²SCAN, r²SCAN+SOC) used 16 vCPU-minutes.", "A calculation may also rest on runs that weren't added for it."]}}